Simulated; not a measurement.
{"formula": "Co2ZrGe", "space_group": "Fm-3m", "property": "magnetic ground state among collinear orders", "method": {"name": "r²SCAN", "program": "dft", "known_error": "On metals of V to Ni other than oxides and halides in our tests, it told rightly whether a magnet has a net moment or is an antiferromagnet in 82 of 96, made strong magnets' net moments 14% too large on average, and gave moments to 13 of 22 that have no magnetic order. Its competing phases and elements may have used any of our builds. Put on one zero, their energies agreed within 0.13 meV per atom in nine of ten, but about one magnetic run in fifty ended in another state."}, "notes": ["The moments are spins alone, and a site's is that within a sphere whose radius is about 0.4 of its atom's shortest bond.", "The polarisation is averaged over about 0.1 eV.", "r²SCAN puts the magnetic metals Cr, Fe and Co too low in energy beside many of their compounds, so one that has been made can seem unstable, most of all where that element is among its competing phases.", "r²SCAN can give a metal moments that are too large, or that the real one lacks, and can choose the wrong order."], "caution": "Some of these results are doubtful; see the notes after them.", "structure": {"cell": {"a": 6.036}, "sites": [["Co", "8c", 0.25, 0.25, 0.25], ["Zr", "4a", 0, 0, 0], ["Ge", "4b", 0.5, 0.5, 0.5]], "relaxed_in": "r²SCAN", "starting_structure": "a calculated one from the Alexandria database"}, "values": {"magnetic_order": "ferromagnetic", "kind_of_order_is_decided_in_this_method": true, "net_moment_μB_per_formula_unit": 2.0, "magnetisation_T": 0.42, "site_moments_μB": {"Co": 1.21, "Zr": -0.15, "Ge": 0.04}, "spin_polarisation_at_fermi_level_percent": 100, "whole_band_gap_of_the_insulating_spin_eV": 1.5, "list_of_orders": [{"order": "parallel spins", "energy_meV_per_magnetic_atom": 0}, {"order": "spins opposed in 1/6 of the Co–Co pairs at 3.02 Å", "energy_meV_per_magnetic_atom": 69}, {"order": "spins opposed in 1/3 of the Co–Co pairs at 3.02 Å", "energy_meV_per_magnetic_atom": 142}, {"order": "spins opposed in half of the Co–Co pairs at 3.02 Å", "energy_meV_per_magnetic_atom": 161}, {"order": "spins opposed in all of the Co–Co pairs at 3.02 Å (0.7 μB on Co)", "energy_meV_per_magnetic_atom": 385}]}, "ground_state": {"method": "r²SCAN", "program": "dft", "energy_above_hull_meV_per_atom": 87}, "notes_on_the_results": {"notes": ["By their coarse meshes of k-points, the list's energies can be several meV off.", "This is the lowest state found from eight collinear starts. The list's distances and energies, per Co, are from rougher runs with fewer k-points, on the structure relaxed from parallel spins. With the two compared states relaxed and with the full k-points, the best other state of short period (spins opposed in 1/3 of the pairs at 3.02 Å) lies 140 meV per Co higher. An order that turns over less often, as with two layers up and two down, or unevenly, as with one spin in four, lies closer to parallel spins, at +62 meV per Co with the full k-points, but isn't counted as the best other state. The list leaves out further states, from +186 up.", "It is a half-metal, with its gap in the minority spin."]}}